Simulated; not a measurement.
{"formula": "Cs2MnCl2F2", "space_group": "I4/mmm", "property": "refractive index and optical absorption", "method": {"name": "r²SCAN+U+rVV10 by independent particles, moved to HSE06's gap, without excitons, local fields, phonons or spin–orbit coupling", "program": "dft", "known_error": "We have no test on magnets, and in our tests on 54 other crystals with direct gaps over 1.2 eV, it missed the refractive index measured below the gap by 3% on average."}, "notes": ["In a magnet one shift for all transitions is crude, and those within an ion's own shell, which colour many such crystals, are missing.", "The onsets share the error of HSE06's gap. We have no test on such salts of divalent manganese, and in our tests on ten ionic halides without moments, to which it gave 4 to 6 eV, HSE06 was 1.1 to 2.6 eV narrower than the measured band gap.", "The remaining notes are on the crystal's structure and ground state.", "In our tests on five chlorides and bromides, the gap in r²SCAN with a U was up to 1.5 eV too narrow. We have tested no fluoride, whose gap may be several eV too narrow.", "r²SCAN+U+rVV10 can choose the wrong magnetic order, or give one to a crystal that really has none."], "caution": "Some of these results are doubtful; see the notes after them.", "structure": {"cell": {"a": 4.641, "c": 16.025}, "sites": [["Cs", "4e", 0, 0, 0.3728], ["Mn", "2a", 0, 0, 0], ["Cl", "4e", 0, 0, 0.1539], ["F", "4c", 0, 0.5, 0]], "relaxed_in": "r²SCAN+U+rVV10 (U = 1.7 eV on Mn)", "starting_structure": "a calculated one from the Alexandria database"}, "values": {"refractive_index_at_long_wavelengths": 1.65, "electronic_permittivity": 2.72, "refractive_index_at_589_nm": 1.67, "refractive_index_at_589_nm_by_polarisation": {"across c": 1.66, "along c": 1.69}, "birefringence_at_long_wavelengths": 0.03, "birefringence_at_589_nm": 0.032, "abbe_number": 55, "onset_of_direct_absorption_at_1_per_μm_eV": 6.18, "onset_above_band_gap_eV": 0.39, "onset_of_direct_absorption_at_10_per_μm_eV": 6.81, "direct_absorption_at_589_nm_per_μm": 0, "efficiency_of_an_ideal_solar_cell_0.5_μm_thick_by_direct_absorption_percent": 0.0}, "ground_state": {"method": "r²SCAN+U+rVV10", "program": "dft", "energy_above_hull_meV_per_atom": 65, "magnetic_order": "antiferromagnetic"}, "notes_on_the_results": {"notes": ["Every transition is moved up by 0.91 eV, which makes the least direct gap 5.89 eV, as in HSE06. The band gap in HSE06 is 5.79 eV, and without phonons nothing is absorbed between the two.", "The transition across r²SCAN+U+rVV10's least direct gap is forbidden or nearly so: its Kane energy 2|p|²/m is under 0.01 eV. The first transition at that point whose mean Kane energy is 1 eV or more lies 0.82 eV higher.", "Some polarisation reaches 1 per μm at 6.16 eV, but from 6.32 to 6.47 eV none does, and only at 6.55 eV do they all. By axis, it is first reached at 6.48 eV across c and 6.16 eV along c. In between, the strongest absorption falls back to 0.52 per μm, at 6.36 eV.", "Up to 13 eV, the mean ε₂, smoothed by 0.1 eV, has peaks of 1.5 at 7.7 eV and 3.7 at 10.9 eV.", "A weaker band lies below the main absorption, and the onset at 1 per μm may be either's."]}, "run_times": {"this_property": ["HSE06 single point with band energies (14 atoms, 3×3×3 k-mesh, bands at 5 k-points, spin-polarised): 12 s on 16 vCPUs (AMD EPYC).", "r²SCAN+U+rVV10 single point with independent-particle optics (14 atoms, 128 k-points, 64-point k-mesh for the optics, 135 bands, k·p interpolation between the k-points, spin-polarised): 74 s on 16 vCPUs (Intel Xeon).", "r²SCAN+U+rVV10 single point with independent-particle optics (14 atoms, 128 k-points, 1 k-point for the optics, 46 empty bands, spin-polarised): 33 s on 16 vCPUs (Intel Xeon).", "Together these used 32 vCPU-minutes."]}}